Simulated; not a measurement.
{"formula": "ZrH2Cl3", "space_group": "P6_3/mmc", "property": "band gap", "method": {"name": "HSE06, without phonons or spin–orbit coupling", "program": "dft", "known_error": "In our tests HSE06 closed several narrow gaps, of up to 0.3 eV, and an optical one of 0.75 eV. A zero can also be false where the real crystal has a lower symmetry."}, "notes": ["The calculation keeps the crystal's symmetry, so it could miss a gap that needs orbitals or charges to order, or atoms to pair.", "The remaining notes are on the crystal's structure and ground state.", "Without a U, r²SCAN+rVV10 can turn an insulating oxide or halide with moments into a metal.", "r²SCAN+rVV10 can give a metal moments that are too large, or that the real one lacks, and can choose the wrong order."], "caution": "Some of these results are doubtful; see the notes after them.", "values": {"band_gap_eV": 0.0}, "structure": {"cell": {"a": 7.159, "c": 6.007}, "sites": [["Zr", "2a", 0, 0, 0], ["H", "4f", "1/3", "2/3", 0.188], ["Cl", "6h", 0.8344, 0.6688, 0.25]], "relaxed_in": "r²SCAN+rVV10", "starting_structure": "a calculated one from the Alexandria database"}, "ground_state": {"method": "r²SCAN+rVV10", "program": "dft", "energy_above_hull_meV_per_atom": 39, "band_gap_eV": 0.0, "magnetic_order": "ferromagnetic", "kind_of_order_is_decided_in_this_method": false}, "notes_on_the_results": {"notes": ["HSE06 loses the moments that r²SCAN+rVV10 has, so its result is for a state without any.", "The valence and conduction bands overlap, by at least 0.23 eV."]}, "run_times": {"this_property": ["HSE06 single point with band energies (12 atoms, 80 k-points, bands at 3 k-points, spin-polarised): 60 s on 16 vCPUs (Intel Xeon)."]}}